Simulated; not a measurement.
{"formula": "RbPtPaSe3", "space_group": "Cmcm", "property": "orbital make-up of the electronic states", "method": {"name": "r²SCAN+rVV10, with Löwdin's projections of the states", "program": "our DFT code", "known_error": "In our tests on 61 crystals, our DFT code and VASP agreed within 0.05 eV on a centre and 1 point on a share nine times in ten, but another choice of orbitals often changes a share by 10 to 60% of itself, and typically moves a centre by 0.1 eV, or by 0.3 for an early metal's d and 0.7 for a metal's p."}, "notes": ["Our DFT code projects the states on free atoms' orbitals, made orthogonal by Löwdin's method, and our own script averages over energy, so counts and shares are approximate.", "A shell's centre is the mean energy of the middle 80% of its filled states, over all its element's atoms, and its marks are the means around their 10% and 90% points. Its count includes its share of the bonds, so a formally empty shell has one too.", "Energies are from the valence-band top, and states are counted down to −12 eV, or −17 for Rb 4p, Pa 6d and Se 4p. A shell may have gaps between its marks, so its centre is a mean and needn't be a level. Weight in a distant band can pull a mark far out, and the centre too.", "In reality the 5f states of Pa are much changed by spin–orbit coupling and by correlation, which are left out, so their figures are only a rough guide.", "The shares of the highest filled and the lowest empty state are means over any states that are degenerate with them. Those within 0.3 eV can differ, since a flatter band nearby can outweigh that state.", "The rest of the states lies in shells that aren't named, such as most elements' outer s, or in no orbital, as between the atoms. Most metals' empty p shells aren't projected on, so their neighbours' counts and shares take in part of that weight.", "The d shell of Pa is wide enough to take in part of the neighbours' states, so its weight in the filled states can be too high.", "These states are calculated without spin–orbit coupling, which would split Pt 5d, Rb 4p and Se 4p, and could mix or swap the make-up of the band edges.", "The remaining notes are on the crystal's structure and ground state.", "Few compounds of Pa have been made, so a missing competing phase is likelier than usual.", "The ground state's two gaps alone don't show whether spin–orbit coupling has inverted the bands.", "With spin–orbit coupling a gap in r²SCAN+rVV10 is usually too narrow, unless the bands are inverted, so it needn't be nearer the real one than the gap without."], "caution": "The crystal's structure or ground state is in some doubt; see the notes after the results.", "structure": {"cell": {"a": 4.059, "b": 15.236, "c": 10.317}, "sites": [["Rb", "4c", 0, 0.2501, 0.25], ["Pt", "4c", 0, 0.5288, 0.25], ["Pa", "4a", 0, 0, 0], ["Se", "4c", 0, 0.9285, 0.25], ["Se", "8f", 0, 0.3735, 0.5519]], "relaxed_in": "r²SCAN+rVV10", "starting_structure": "a calculated one from the Alexandria database"}, "values": {"filled_shells": {"Rb 4p": {"electrons_per_atom": 6.0, "centre_eV": -11.62, "lower_mark_eV": -11.8, "upper_mark_eV": -11.5}, "Pt 5d": {"electrons_per_atom": 8.9, "centre_eV": -2.97, "lower_mark_eV": -5.0, "upper_mark_eV": -0.8}, "Pa 6d": {"electrons_per_atom": 2.9, "centre_eV": null, "lower_mark_eV": null, "upper_mark_eV": -1.4}, "Pa 5f": {"electrons_per_atom": 1.7, "centre_eV": -1.7, "lower_mark_eV": -4.1, "upper_mark_eV": -0.5}, "Se 4p": {"electrons_per_atom": 4.4, "centre_eV": -3.54, "lower_mark_eV": -5.4, "upper_mark_eV": -1.3}}, "shares_within_0.3_eV_of_the_valence_band_top_percent": {"Pt 5d": 41, "Se 4p": 27, "Pa 5f": 22, "Pa 6d": 7, "the rest": 3}, "shares_within_0.3_eV_of_the_conduction_band_bottom_percent": {"Pa 5f": 90, "Pa 6d": 3, "Se 4p": 2, "Pt 5d": 2, "the rest": 2}, "shares_of_the_highest_filled_state_percent": {"Pa 5f": 42, "Pt 5d": 34, "Se 4p": 23, "the rest": 2}, "shares_of_the_lowest_empty_state_percent": {"Pa 5f": 98, "Se 4p": 1, "the rest": 1}}, "ground_state": {"method": "r²SCAN+rVV10", "program": "our DFT code", "energy_above_hull_meV_per_atom": 10, "magnetic_order": "none"}, "notes_on_the_results": {"notes": ["Part of Pa 6d lies far down, among the s bands, which pull its lower mark down to −13.0 eV, and can pull its centre too, which comes out at −4.57 eV, so neither is given as a value.", "The highest energy at which Rb 4p holds most of the states is −11.44 eV, and the next band begins 4.85 eV above that.", "The remaining notes are on the crystal's structure and ground state.", "In r²SCAN+rVV10, a gap as narrow as this crystal's is often half the real one, or less."]}, "run_times": {"this_property": ["Our DFT code, r²SCAN+rVV10 single point with density of states (12 atoms, 192 k-points, 1,176-point k-mesh for the density of states): 40 s on 16 vCPUs (AMD EPYC)."]}}